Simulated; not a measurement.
{"formula": "Cu10Mn2Sb4S13", "space_group": "I-42m", "property": "orbital make-up of the electronic states", "method": {"name": "r²SCAN, with Löwdin's projections of the states", "program": "our DFT code", "known_error": "In our tests on 61 crystals, our DFT code and VASP agreed within 0.05 eV on a centre and 1 point on a share nine times in ten, but another choice of orbitals often changes a share by 10 to 60% of itself, and typically moves a centre by 0.1 eV, or by 0.3 for an early metal's d and 0.7 for a metal's p."}, "notes": ["Our DFT code projects the states on free atoms' orbitals, made orthogonal by Löwdin's method, and our own script averages over energy, so counts and shares are approximate.", "A shell's centre is the mean energy of the middle 80% of its filled states, over all its element's atoms, and its marks are the means around their 10% and 90% points. Its count includes its share of the bonds, so a formally empty shell has one too.", "Energies are from the valence-band top, and states are counted down to −12 eV, or −17 for Sb 5s, Sb 5p and S 3p. A shell may have gaps between its marks, so its centre is a mean and needn't be a level. Weight in a distant band can pull a mark far out, and the centre too.", "The shares of the highest filled and the lowest empty state are means over any states that are degenerate with them. Those within 0.3 eV can differ, since a flatter band nearby can outweigh that state.", "The rest of the states lies in shells that aren't named, such as most elements' outer s, or in no orbital, as between the atoms. Most metals' empty p shells aren't projected on, so their neighbours' counts and shares take in part of that weight.", "These states are calculated without spin–orbit coupling, which would split Sb 5p.", "The remaining notes are on the crystal's structure and ground state.", "r²SCAN can choose the wrong magnetic order, or give one to a crystal that really has none."], "caution": "The crystal's structure or ground state is in some doubt; see the notes after the results.", "structure": {"cell": {"a": 10.282, "c": 10.609}, "sites": [["Cu", "4d", 0, 0.5, 0.25], ["Cu", "8f", 0.2226, 0, 0], ["Cu", "8g", 0.2558, 0, 0.5], ["Mn", "4e", 0, 0, 0.2252], ["Sb", "8i", 0.228, 0.228, 0.2394], ["S", "2a", 0, 0, 0], ["S", "8i", 0.1218, 0.1218, 0.6281], ["S", "16j", 0.1125, 0.3642, 0.8836]], "relaxed_in": "r²SCAN", "starting_structure": "a calculated one from the Materials Project"}, "values": {"filled_shells": {"Cu 3d": {"electrons_per_atom": 9.7, "centre_eV": -2.03, "lower_mark_eV": -4.0, "upper_mark_eV": -0.8}, "Mn 3d": {"electrons_per_atom": 5.4, "centre_eV": -3.69, "lower_mark_eV": -5.4, "upper_mark_eV": -1.9}, "Sb 5s": {"electrons_per_atom": 1.7, "centre_eV": -9.45, "lower_mark_eV": -14.8, "upper_mark_eV": -3.0}, "Sb 5p": {"electrons_per_atom": 2.7, "centre_eV": null, "lower_mark_eV": null, "upper_mark_eV": -1.3}, "S 3p": {"electrons_per_atom": 4.8, "centre_eV": -4.17, "lower_mark_eV": -6.5, "upper_mark_eV": -0.8}}, "shares_within_0.3_eV_of_the_valence_band_top_percent": {"Cu 3d": 53, "S 3p": 38, "Sb 5p": 2, "Mn 3d": 1, "the rest": 5}, "shares_within_0.3_eV_of_the_conduction_band_bottom_percent": {"Mn 3d": 34, "Sb 5p": 25, "S 3p": 15, "Cu 3d": 5, "Sb 5s": 3, "the rest": 19}, "shares_of_the_highest_filled_state_percent": {"Cu 3d": 53, "S 3p": 41, "Sb 5p": 1, "the rest": 5}, "shares_of_the_lowest_empty_state_percent": {"Sb 5p": 32, "Mn 3d": 24, "S 3p": 18, "Sb 5s": 3, "Cu 3d": 3, "the rest": 20}}, "ground_state": {"method": "r²SCAN", "program": "our DFT code", "energy_above_hull_meV_per_atom": 47, "magnetic_order": "antiferromagnetic"}, "notes_on_the_results": {"notes": ["Part of Sb 5p lies far down, among the s bands, which pull its lower mark down to −11.7 eV, and can pull its centre too, which comes out at −4.74 eV, so neither is given as a value.", "The remaining notes are on the crystal's structure and ground state.", "Without a U, the gap in r²SCAN of a compound with moments on an open d shell can be several times too narrow."]}, "run_times": {"this_property": ["Our DFT code, r²SCAN single point with density of states (29 atoms, 4×4×4 k-mesh, 8×8×8 k-mesh for the density of states, spin-polarised): 8.8 min on 16 vCPUs (AMD EPYC)."]}}